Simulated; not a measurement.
{"formula": "Hf4PdAu", "space_group": "P4/mmm", "property": "plasma frequency and Fermi velocity", "method": {"name": "r²SCAN", "program": "The DFT code and BoltzTraP2 26.3.1", "known_error": "In our tests on 28 metals, its plasma frequencies missed the measured ones by 13% in the median and were mostly too high, most of all in the magnets Fe and FeSn, at 1.7 and 2.6 times the measured."}, "notes": ["BoltzTraP2 interpolated the bands from 168 irreducible k-points. The sums over the Fermi surface are at 300 K, without spin–orbit coupling. The plasma frequency is Drude's, unscreened. All electrons are taken to have one mean free path λ, which isn't calculated. Correlations that make electrons heavier are left out."], "structure": {"cell": {"a": 3.247, "c": 11.259}, "sites": [["Hf", "2g", 0, 0, 0.3338], ["Hf", "2h", 0.5, 0.5, 0.1538], ["Pd", "1a", 0, 0, 0], ["Au", "1d", 0.5, 0.5, 0.5]], "relaxed_in": "r²SCAN", "starting_structure": "a calculated one from the Alexandria database"}, "values": {"plasma_frequency_eV": 3.81, "rms_fermi_velocity_1e5_m_per_s": 4.17, "resistivity_times_mean_free_path_1e-16_ohm_m2": 16.1, "lowest_plasma_frequency_eV": 2.91, "highest_plasma_frequency_eV": 4.18, "resistivity_times_mean_free_path_along_best_axis_1e-16_ohm_m2": 13.8, "resistivity_times_mean_free_path_along_worst_axis_1e-16_ohm_m2": 24.0}, "ground_state": {"method": "r²SCAN", "program": "dft", "energy_above_hull_meV_per_atom": 2, "magnetic_order": "none"}, "notes_on_the_results": {"notes": ["The plasma frequency is 4.18 eV in the ab plane and 2.91 along c, with a root mean square of 3.81. On their own k-mesh, these sums have 0.63 states per eV and atom at the Fermi level.", "The resistivity times λ is 13.8 × 10⁻¹⁶ Ω m² in the ab plane and 24.0 along c, with a harmonic mean of 16.1."]}, "run_times": {"this_property": ["r²SCAN single point with band energies, 2 runs (6 atoms, 392 k-points): 19 s (bands at 72 k-points) and 26 s (bands at 168 k-points) on 4 vCPUs (AMD EPYC).", "r²SCAN single point with band energies (6 atoms, 392 k-points, bands at 320 k-points): 11 s on 16 vCPUs (AMD EPYC).", "BoltzTraP2, band interpolation and Boltzmann transport, 2 runs (6 atoms, 5 bands): 4 s (168 irreducible k-points) and 5 s (72 irreducible k-points) on 4 vCPUs (Intel Xeon).", "Together these used 6.5 vCPU-minutes."]}}